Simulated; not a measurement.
{"step": "SiI2N(C(CH3)(NCH3))(CH3)* → Me-amd* + SiI2*", "abbreviations": {"Me-amd": "N,N'-dimethylacetamidinate, C4H9N2"}, "face": "CoSi₂(110)", "about": "Part of a network of reactions for the thermal atomic layer deposition of CoSi2 on itself. The slab was cut from the crystal at rev-vdW-DF2's lattice (a = 5.349 Å), and is 7.6 Å thick, with its lowest 60% of atoms held and Co and Si outermost. In rev-vdW-DF2 its surface energy is 16% above that of the lowest face that was tried, (111), at chemical potentials midway between those of the film's equilibria with its two neighbouring solids. In rev-vdW-DF2's tests of this slab with Cl, CO and an adatom, a finer k-mesh than the energies' moved an energy of adsorption by up to 0.03 eV (1.8%), a wider cell (where the site was the same) by 0.02 eV (1.3%), and more held layers by 0.03 eV (1.8%), where the percentages are of those energies' mean size.", "method": "Plane-wave PAW DFT in our DFT code. rev-vdW-DF2 made the structures and vibrations, from starts that learned potentials proposed, and r²SCAN+rVV10, optB88-vdW and RPBE are single points on those structures. optB88-vdW is close kin to rev-vdW-DF2, so their agreement shows little, and RPBE has no dispersion, so it binds large fragments too weakly. A star marks what is adsorbed. Each fragment is alone in its cell on a clean face, where a film that grows is crowded and rough. Energies are electronic, with no zero-point energy unless they say so. The slab is Co30Si60, with its lowest 54 atoms held, in a cell of 1.21 nm² by 25 Å, with a dipole correction. Its k-mesh is 2×2 shifted for structures and 3×3 shifted for energies, which are extrapolated from a Gaussian smearing of 0.2 eV. Each energy had a search for lower electronic states. rev-vdW-DF2's also tested for a magnet, and the other methods have spin only where it found one. Wavenumbers are with the slab held still, so by the reduced mass the stretch of a bond to one of its atoms is too low, by up to about half where that atom is much the lighter. Reactants and products are each at their lowest found, and apart, from runs that aren't among those timed here. Atoms count as bonded within 1.22 times the sum of their covalent radii plus 0.1 Å, and hollows of different stacking aren't told apart.", "search": "The learned potential PET-MAD began 18 scans and 40 guesses with the bonds half made, and refined the lowest, which it also tried at 24 other places. Another learned potential climbed from 32 copies of the lowest tops. DFT tried 3 of the lowest paths, and a lower one may exist. Moves between sites and conformers are taken to be faster than the step. One calculator jumped between all these structures, which is the likely cause of any warning on its trajectory's energy.", "known_errors": ["Against 15 barriers of small molecules on Ru, Rh, Ir and NiAl, derived from measurements (three are those of functionals that match molecular beams, one of them RPBE), the mean absolute error was 0.41 eV (46% of the mean size) in rev-vdW-DF2, 0.50 (55%) in r²SCAN+rVV10, 0.35 (39%) in optB88-vdW and 0.16 (18%) in RPBE. On average rev-vdW-DF2 put the 7 from the gas 0.56 eV (77%) too low, the 5 splittings on the surface 0.29 eV (31%) too low and the 3 recombinations 0.28 eV (22%) too high. In rev-vdW-DF2, 29 differences between them of over 0.2 eV (0.87 on average) were 58% off, and 86% had the right sign. So rev-vdW-DF2 missed our pass mark (0.2 eV and 25%, with differences under 50% off and 85% right in sign). RPBE met it. Trends between faces are barely tested. No measured case had a halogen, a precursor or a large ligand, or was on Mo or a silicide.", "A random 162 steps were searched again on PET-MAD alone, about three times as hard and from another seed. In rev-vdW-DF2 its top was over 0.1 eV lower (about 14% of a typical barrier) in 24, and that much higher in 11. Only 10 of the lower ones were converged saddles that lead to the products, and those were at most 0.5 eV lower.", "As a test of the program alone, VASP made r²SCAN+rVV10 single points on the same structures for 1099 steps of smaller fragments without spin. Its barriers differed from our DFT code's by a mean 0.004 eV (0.6% of their mean size), and by at most 0.03."], "outcome": "The top is a saddle that was converged on DFT's forces, with a negative curvature along its mode. DFT relaxations from its two sides gave the structures before and after it. Those could stop at 0.05 eV/Å, so either may be a shelf and no true minimum.", "top_above_the_reactants_eV": {"rev-vdW-DF2": 0.47, "r²SCAN+rVV10": 0.45, "optB88-vdW": 0.5, "RPBE": 0.49, "range": "0.05 eV, 10% of their mean size (0.05 eV without RPBE)"}, "reaction_energy_eV": {"rev-vdW-DF2": -0.2, "r²SCAN+rVV10": -0.2, "optB88-vdW": -0.11, "RPBE": -0.34, "range": "0.23 eV, 108% of their mean size (0.09 eV without RPBE)", "signs": "agree"}, "rates": {"about": "By transition-state theory, at kT/h over the highest in free energy of the top and the two sides, with no tunnelling, diffusion or count of equivalent paths. Where two fragments meet, a constant is per site, and is to be multiplied by both coverages. The adsorbate's atoms vibrate harmonically on a rigid slab, with imaginary modes and those under 50 cm⁻¹ raised to that, which understates the entropy of what is loosely bound.", "°C": [200, 300, 400], "forward": {"rev-vdW-DF2_zero_point_change_to_the_top_eV": -0.01, "rev-vdW-DF2_prefactor_over_the_top_at_300_°C_per_s": "3.2e+12", "log10_rate_constant_per_s": {"rev-vdW-DF2": [7.5, 8.4, 9.0], "r²SCAN+rVV10": [7.7, 8.6, 9.2], "optB88-vdW": [7.2, 8.2, 8.8], "RPBE": [7.3, 8.2, 8.9], "range": [0.5, 0.4, 0.4], "range_without_RPBE": [0.5, 0.4, 0.4]}}, "backward": {"rev-vdW-DF2_zero_point_change_to_the_top_eV": 0.0, "rev-vdW-DF2_prefactor_over_the_top_at_300_°C_per_s": "5.9e+11", "log10_rate_constant_per_s": {"rev-vdW-DF2": [4.6, 5.8, 6.7], "r²SCAN+rVV10": [4.8, 6.0, 6.8], "optB88-vdW": [5.3, 6.4, 7.2], "RPBE": [2.9, 4.4, 5.5], "range": [2.4, 2.0, 1.7], "range_without_RPBE": [0.7, 0.6, 0.5]}}}, "in_rev-vdW-DF2": {"apart": {"SiI2N(C(CH3)(NCH3))(CH3)*": "N to 1 Si; Si to 1 Co and 1 Si; I to 1 Co", "Me-amd*": "N to 1 Co; N to 1 Si", "SiI2*": "I to 1 Co (×2); Si to 1 Co and 2 Si"}, "along_the_path": {"before": {"eV_against_the_top_on_the_structures_mesh": -0.06, "parting_N11–Si16_Å": 2.01, "bonded": "N to 1 Co; N to 1 Si; Si to 1 Co and 1 Si"}, "top": {"eV_against_the_top_on_the_structures_mesh": 0.0, "parting_N11–Si16_Å": 2.43, "bonded": "N to 1 Co; N to 1 Si; Si to 1 Co"}, "after": {"eV_against_the_top_on_the_structures_mesh": -0.51, "parting_N11–Si16_Å": 3.69, "bonded": "N to 1 Co; N to 1 Si; Si to 1 Co and 1 Si"}}, "at_the_top": {"bonds_to_the_slab_Å": {"N5–Co(s)": [1.99], "N11–Si(s)": [1.94], "Si16–Co(s)": [2.13]}, "own_bonds_Å": {"C1–N5": 1.47, "N5–C6": 1.31, "C6–C7": 1.5, "C6–N11": 1.39, "N11–C12": 1.48, "Si16–I17": 2.53, "Si16–I18": 2.54}, "bader_charge_e": -0.44, "bader_charges_e": {"C1": 0.3, "N5": -1.1, "C6": 0.96, "C7": 0.02, "N11": -1.34, "C12": 0.28, "Si16": 1.02, "I17": -0.43, "I18": -0.42}, "work_function_eV": {"clean": 5.09, "with_it": 4.2}, "d_band_centre_of_the_bonded_atoms_when_clean_eV": -1.17, "largest_move_of_a_slab_atom_Å": 0.25, "wavenumbers_cm-1": "136i 18 32 34 58 71 81 107 115 122 132 152 187 238 244 254 281 317 350 386 413 462 528 570 611 796 945 1001 1011 1072 1086 1104 1107 1136 1281 1355 1378 1401 1406 1415 1429 1436 1444 1468 1540 2913 2927 2945 2992 2996 3020 3024 3027 3072", "structure_Å": "C1 0.00 0.00 2.94; H2 0.96 0.03 3.49; H3 -0.84 0.07 3.65; H4 -0.04 0.88 2.30; N5 -0.08 -1.22 2.12; C6 -0.37 -2.33 2.75; C7 -0.61 -2.40 4.23; H8 -1.69 -2.31 4.45; H9 -0.08 -1.61 4.76; H10 -0.27 -3.36 4.63; N11 -0.40 -3.52 2.03; C12 -1.28 -4.58 2.56; H13 -1.03 -4.86 3.59; H14 -1.16 -5.48 1.93; H15 -2.34 -4.26 2.51; Si16 1.81 -4.54 2.08; I17 1.63 -6.28 3.91; I18 3.05 -2.68 3.30; Co(s) 0.33 -1.14 0.17; Si(s) -0.18 -3.40 0.11; Co(s) 1.71 -4.76 -0.03"}}, "run_times": ["a search for a fragment's poses with the learned potential PET-MAD (108 atoms): 970 s on 16 vCPUs (AMD EPYC).", "a search for a step's saddles with the learned potential PET-MAD (108 atoms): 3,076 s on 16 vCPUs (AMD EPYC).", "rev-vdW-DF2 search for a saddle and its ends in our DFT code, with the learned potential PET-MAD choosing the steps (108 atoms): 942 s on 16 vCPUs (AMD EPYC).", "rev-vdW-DF2 relaxation of a slab in our DFT code (90 atoms): 25 s on 16 vCPUs (AMD EPYC).", "rev-vdW-DF2 single point on a slab in our DFT code, with a search for lower electronic states, 3 runs (90 to 108 atoms): 59 to 470 s each on 16 vCPUs (AMD EPYC, Intel Xeon).", "r²SCAN+rVV10 single point on a slab in our DFT code, with a search for lower electronic states, 2 runs (90 to 108 atoms): 132 to 177 s each on 16 vCPUs (AMD EPYC).", "optB88-vdW single point on a slab in our DFT code, with a search for lower electronic states, 2 runs (90 to 108 atoms): 41 to 154 s each on 16 vCPUs (AMD EPYC, Intel Xeon).", "RPBE single point on a slab in our DFT code, with a search for lower electronic states, 2 runs (90 to 108 atoms): 38 to 76 s each on 16 vCPUs (AMD EPYC, Intel Xeon).", "searches for saddles and their ends with a learned potential, and not DFT (108 atoms): 28 s on one shared H100.", "rev-vdW-DF2 force constants of an adsorbate by finite differences in our DFT code, 3 runs (108 atoms): 619 to 1,373 s each on 16 vCPUs (AMD EPYC, Intel Xeon)."]}